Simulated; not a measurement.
{"formula": "C15H19NO3", "space_group": "P2_1", "property": "electric field gradients and quadrupole couplings", "method": {"name": "r²SCAN+rVV10", "program": "dft", "known_error": "In our tests on 74 crystals, 83 quadrupole couplings of various elements lay typically 10% from the measured ones, and within 25% four times in five, though small ones can be far off."}, "notes": ["The gradients are for atoms at rest. Vzz is the tensor's principal value of largest size. A coupling is the size of eQVzz/h, for the isotope's tabulated quadrupole moment Q (Stone, IAEA, INDC(NDS)-0833, 2021). A site's number counts its element's sites in the structure's order.", "Our tests had no ²H, and no ¹⁴N in a molecule. Where water or a CH₃, NH₃ or NH₄ group turns, a measured coupling is an average, and can be far smaller.", "The remaining notes are on the crystal's structure and ground state.", "In a crystal of molecules, the gap in r²SCAN+rVV10 was typically 35 to 45% narrower than by G₀W₀ in our tests."], "caution": "Some of these results are doubtful; see the notes after them.", "structure": {"cell": {"a": 7.505, "b": 9.201, "c": 9.501, "beta": 106.95}, "sites": [["C", "2a", 0.0242, 0, 0.1319], ["C", "2a", 0.012, 0.3717, 0.653], ["C", "2a", 0.0582, 0.5286, 0.0322], ["C", "2a", 0.1456, 0.2871, 0.5918], ["C", "2a", 0.1683, 0.7854, 0.3726], ["C", "2a", 0.1911, 0.3359, 0.4677], ["C", "2a", 0.2226, 0.1568, 0.6574], ["C", "2a", 0.2546, 0.7458, 0.8722], ["C", "2a", 0.2596, 0.5765, 0.0706], ["C", "2a", 0.2846, 0.4685, 0.841], ["C", "2a", 0.292, 0.6218, 0.7814], ["C", "2a", 0.3143, 0.2577, 0.4116], ["C", "2a", 0.3457, 0.0788, 0.6021], ["C", "2a", 0.3713, 0.4703, 0.0067], ["C", "2a", 0.3931, 0.1296, 0.4798], ["H", "2a", 0.0235, 0.1118, 0.9324], ["H", "2a", 0.022, 0.9739, 0.4096], ["H", "2a", 0.051, 0.1032, 0.1939], ["H", "2a", 0.0492, 0.4305, 0.0945], ["H", "2a", 0.14, 0.68, 0.3181], ["H", "2a", 0.1587, 0.9474, 0.1486], ["H", "2a", 0.1279, 0.4352, 0.4139], ["H", "2a", 0.1871, 0.1153, 0.7525], ["H", "2a", 0.2282, 0.7676, 0.4904], ["H", "2a", 0.199, 0.6348, 0.67], ["H", "2a", 0.2735, 0.8414, 0.3345], ["H", "2a", 0.251, 0.2872, -0.0012], ["H", "2a", 0.3213, 0.5872, 0.1891], ["H", "2a", 0.347, 0.2964, 0.314], ["H", "2a", 0.3658, 0.3957, 0.7931], ["H", "2a", 0.4012, 0.9769, 0.654], ["H", "2a", 0.4333, 0.6434, 0.776], ["H", "2a", 0.4897, 0.068, 0.4375], ["H", "2a", 0.5177, 0.5028, 0.0354], ["O", "2a", 0.2218, 0.8675, 0.8233], ["O", "2a", 0.2683, 0.7232, 0.015], ["O", "2a", 0.3633, 0.3292, 0.0653], ["N", "2a", 0.0966, 0.4048, 0.8113]], "relaxed_in": "r²SCAN+rVV10", "starting_structure": "a measured one from the Crystallography Open Database"}, "values": {"sites": {"C1": {"Vzz_1e21_V_per_m2": 2.3, "asymmetry": 0.36}, "C2": {"Vzz_1e21_V_per_m2": 2.17, "asymmetry": 0.29}, "C3": {"Vzz_1e21_V_per_m2": -0.69, "asymmetry": 0.66}, "C4": {"Vzz_1e21_V_per_m2": 2.8, "asymmetry": 0.36}, "C5": {"Vzz_1e21_V_per_m2": 0.73, "asymmetry": 0.13}, "C6": {"Vzz_1e21_V_per_m2": 2.8, "asymmetry": 0.19}, "C7": {"Vzz_1e21_V_per_m2": 2.98, "asymmetry": 0.04}, "C8": {"Vzz_1e21_V_per_m2": -3.72, "asymmetry": 0.92}, "C9": {"Vzz_1e21_V_per_m2": 4.9, "asymmetry": 0.07}, "C10": {"Vzz_1e21_V_per_m2": 2.13, "asymmetry": 0.48}, "C11": {"Vzz_1e21_V_per_m2": 0.85, "asymmetry": 0.5}, "C12": {"Vzz_1e21_V_per_m2": 3.08, "asymmetry": 0.05}, "C13": {"Vzz_1e21_V_per_m2": 3.14, "asymmetry": 0.09}, "C14": {"Vzz_1e21_V_per_m2": 3.55, "asymmetry": 0.22}, "C15": {"Vzz_1e21_V_per_m2": 2.79, "asymmetry": 0.22}, "H1": {"Vzz_1e21_V_per_m2": 2.75, "asymmetry": 0.04, "isotope": "2H", "quadrupole_coupling_size_MHz": 0.19, "highest_NQR_line_MHz": 0.145}, "H2": {"Vzz_1e21_V_per_m2": 2.52, "asymmetry": 0.04, "isotope": "2H", "quadrupole_coupling_size_MHz": 0.174, "highest_NQR_line_MHz": 0.132}, "H3": {"Vzz_1e21_V_per_m2": 2.53, "asymmetry": 0.05, "isotope": "2H", "quadrupole_coupling_size_MHz": 0.175, "highest_NQR_line_MHz": 0.133}, "H4": {"Vzz_1e21_V_per_m2": 2.74, "asymmetry": 0.04, "isotope": "2H", "quadrupole_coupling_size_MHz": 0.19, "highest_NQR_line_MHz": 0.144}, "H5": {"Vzz_1e21_V_per_m2": 2.83, "asymmetry": 0.03, "isotope": "2H", "quadrupole_coupling_size_MHz": 0.196, "highest_NQR_line_MHz": 0.148}, "H6": {"Vzz_1e21_V_per_m2": 2.75, "asymmetry": 0.06, "isotope": "2H", "quadrupole_coupling_size_MHz": 0.19, "highest_NQR_line_MHz": 0.146}, "H7": {"Vzz_1e21_V_per_m2": 2.86, "asymmetry": 0.08, "isotope": "2H", "quadrupole_coupling_size_MHz": 0.198, "highest_NQR_line_MHz": 0.152}, "H8": {"Vzz_1e21_V_per_m2": 2.87, "asymmetry": 0.05, "isotope": "2H", "quadrupole_coupling_size_MHz": 0.198, "highest_NQR_line_MHz": 0.151}, "H9": {"Vzz_1e21_V_per_m2": 2.84, "asymmetry": 0.02, "isotope": "2H", "quadrupole_coupling_size_MHz": 0.196, "highest_NQR_line_MHz": 0.148}, "H10": {"Vzz_1e21_V_per_m2": 2.75, "asymmetry": 0.03, "isotope": "2H", "quadrupole_coupling_size_MHz": 0.19, "highest_NQR_line_MHz": 0.144}, "H11": {"Vzz_1e21_V_per_m2": 2.84, "asymmetry": 0.03, "isotope": "2H", "quadrupole_coupling_size_MHz": 0.197, "highest_NQR_line_MHz": 0.149}, "H12": {"Vzz_1e21_V_per_m2": 3.84, "asymmetry": 0.14, "isotope": "2H", "quadrupole_coupling_size_MHz": 0.265, "highest_NQR_line_MHz": 0.208}, "H13": {"Vzz_1e21_V_per_m2": 2.68, "asymmetry": 0.06, "isotope": "2H", "quadrupole_coupling_size_MHz": 0.185, "highest_NQR_line_MHz": 0.142}, "H14": {"Vzz_1e21_V_per_m2": 2.76, "asymmetry": 0.06, "isotope": "2H", "quadrupole_coupling_size_MHz": 0.191, "highest_NQR_line_MHz": 0.146}, "H15": {"Vzz_1e21_V_per_m2": 2.66, "asymmetry": 0.05, "isotope": "2H", "quadrupole_coupling_size_MHz": 0.184, "highest_NQR_line_MHz": 0.14}, "H16": {"Vzz_1e21_V_per_m2": 2.87, "asymmetry": 0.04, "isotope": "2H", "quadrupole_coupling_size_MHz": 0.198, "highest_NQR_line_MHz": 0.151}, "H17": {"Vzz_1e21_V_per_m2": 2.72, "asymmetry": 0.03, "isotope": "2H", "quadrupole_coupling_size_MHz": 0.188, "highest_NQR_line_MHz": 0.142}, "H18": {"Vzz_1e21_V_per_m2": 2.88, "asymmetry": 0.06, "isotope": "2H", "quadrupole_coupling_size_MHz": 0.199, "highest_NQR_line_MHz": 0.153}, "H19": {"Vzz_1e21_V_per_m2": 2.61, "asymmetry": 0.04, "isotope": "2H", "quadrupole_coupling_size_MHz": 0.181, "highest_NQR_line_MHz": 0.137}, "O1": {"Vzz_1e21_V_per_m2": -14.5, "asymmetry": 0.04, "isotope": "17O", "quadrupole_coupling_size_MHz": 9.0, "highest_NQR_line_MHz": 2.7}, "O2": {"Vzz_1e21_V_per_m2": 15.6, "asymmetry": 0.49, "isotope": "17O", "quadrupole_coupling_size_MHz": 9.68, "highest_NQR_line_MHz": 2.78}, "O3": {"Vzz_1e21_V_per_m2": -17.1, "asymmetry": 0.87, "isotope": "17O", "quadrupole_coupling_size_MHz": 10.6, "highest_NQR_line_MHz": 2.86}, "N": {"Vzz_1e21_V_per_m2": -10.7, "asymmetry": 0.03, "Vzz_axis": "at 72° to its shortest bond (to C)", "isotope": "14N", "quadrupole_coupling_size_MHz": 5.3, "highest_NQR_line_MHz": 4.01}}}, "ground_state": {"method": "r²SCAN+rVV10", "program": "dft", "energy_above_hull_meV_per_atom": 164, "magnetic_order": "none"}, "notes_on_the_results": {"notes": ["Among the atoms of N, Vzz lies along 2 different directions.", "By Löwdin's projections, N's p orbital along the axis of Vzz holds 1.67 electrons, and the two across it 1.13 each on average. These counts move charge from anions to cations, so they compare only between sites with like neighbours, and to about 0.03 electron. In our tests such counts followed large changes of a gradient, but not always those of about 10%.", "Where the asymmetry is near 1, Vzz's sign and axis say little.", "The remaining notes are on the crystal's structure and ground state.", "Its volume ends 5% smaller than in the measured structure from which it began. The calculation leaves out thermal and zero-point expansion."]}, "run_times": {"this_property": ["r²SCAN+rVV10 single point with electric field gradients (76 atoms, 60 k-points): 51 s on 16 vCPUs (Intel Xeon).", "r²SCAN+rVV10 single point (76 atoms, 60 k-points): 50 s on 16 vCPUs (Intel Xeon).", "Together these used 27 vCPU-minutes."]}}